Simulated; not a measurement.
{"material": "amorphous SiO₂/largely crystalline HfO₂ with an oxide layer of 50% Be and 50% Ge", "family": "dipole layers between amorphous silica and largely crystalline hafnia", "design": {"dopant": "Be", "codopant": "Ge", "share": 50}, "added_cations_1e14_per_cm2": {"Be": 3.63, "Ge": 3.63}, "method": "Learned potentials made this structure. NEP89 quenched the two films, and PET-MAD relaxed them, and then, with every mass set to 25 u, melted the middle of the stack at 5000 K, held it at 3200 K for 4.5 ps, cooled it to 1400 K in 9 ps and then to 100 K, and relaxed it. r²SCAN at 500 eV (PAW, Γ point, dipole correction) then relaxed it for up to 12 steps, towards 0.12 eV/Å. Atoms tagged 0 stayed where the potentials put them, and those tagged 2 moved as one body. The undoped stacks' and crystalline oxides' values were calculated beforehand in the DFT code, with the same PAW files. A threshold shift is the vacuum step of a blank, which is the same stack with a layer of HfO₂, less this stack's.", "check_against_measurements": "This method missed its check: for six elements, differences between mean shifts were 0.32 V off, where 0.25 was allowed and predicting no change gives 0.44. That supports a large change's direction, and not its size. The other quantities are unchecked. No measured shift was compared for Be. No measured shift was compared for Ge.", "limits": "There is no silicon channel, gate metal or fixed charge, and the layer was put at the interface by hand. The potentials have no explicit long-range electrostatics. PET-MAD's energies favour large dipoles more than r²SCAN's do, so it probably exaggerates differences between layers. The slab's free faces can set its gap. The melt's height is fixed by an assumed volume for each oxide, which the added thickness mostly repeats.", "note": "This is one small glass. Its step scatters from glass to glass by 0.6 to 1.2 V, depending on the layer, so only the mean of many is a prediction. A state's shares are as the DFT code divides it among the atoms, and another division would give other shares.", "zero_of_the_shifts": "The blank only adds HfO₂ to HfO₂, which should shift nothing, yet its vacuum step lies 0.26 ± 0.05 V from that of the stack with no layer, for an unknown cause. So the zero of these shifts is unsure by about that much, and those from the blank were mostly more negative than the measured ones.", "threshold_shift_of_all_cells_V": {"mean": 0.158, "standard_error": 0.072, "cells": 126, "mean_from_the_stack_with_no_layer": 0.423}, "r2SCAN": {"vacuum_step_hafnia_less_silica_eV": -1.992, "slab_gap_eV": 4.015, "highest_filled_state_shares": {"O": 0.95, "Si": 0.02, "Hf": 0.01, "Be": 0.02, "Ge": 0.0}, "lowest_empty_state_shares": {"O": 0.5, "Si": 0.04, "Hf": 0.32, "Be": 0.01, "Ge": 0.13}, "threshold_shift_V": 0.215, "largest_force_left_eV_per_angstrom": 0.089, "dopants": {"Be": {"effective_coordination_number": 3.31, "oxygen_bond_angstrom": 1.588, "share_of_its_oxygens_on_Si": 0.38, "share_of_its_oxygens_on_Hf": 0.62}, "Ge": {"effective_coordination_number": 3.89, "oxygen_bond_angstrom": 1.759, "share_of_its_oxygens_on_Si": 0.5, "share_of_its_oxygens_on_Hf": 0.44}}, "Si_O_Si_bridges": 41, "oxygens_on_one_Si": 14, "O_O_bonds": 0}, "structure_from_the_learned_potentials": {"cell_angstrom": [10.5, 10.5, 29.0], "elements": "O O Si O Si Si Si O O O O Si O O O O O O O Si O Si O Si O Si Si O O Si O Si O O O O O Si O O Si O Si Si O O Si O O O O Si Si O O O Si O Si O O O O O O O O Si O Si Si O O O O O Hf O O Hf Hf Hf O O Hf O O O O O Hf O O Hf Hf Hf Hf O O O O O Hf O Hf O O O Hf O O O O O O O Hf Hf Hf Hf Hf O Hf Hf O O O O O O Hf O O Hf O O O Hf O O Hf O O O Be O Ge O O Ge Ge O O O O O Be Be Be O O O Ge O", "tags": "10101110010010010110101010010010010000111011101000000100111001110110001011212111111121122221121212111121122121122222111111212111111121111221111111111111111111111111", "positions_angstrom": [[3.683, 1.267, 10.149], [4.858, 1.587, 7.787], [5.099, 7.038, 9.597], [4.294, 5.002, 6.865], [0.928, 3.945, 11.318], [2.785, 1.533, 11.479], [2.429, 7.887, 13.618], [9.667, 4.363, 6.27], [8.791, 8.791, 8.413], [1.698, 2.584, 10.958], [9.619, 6.216, 7.933], [8.195, 3.984, 6.89], [4.422, 6.365, 10.89], [8.882, 0.385, 5.318], [7.023, 5.058, 6.534], [10.311, 4.153, 10.172], [2.601, 3.229, 6.054], [1.986, 0.177, 11.886], [8.368, 2.436, 10.925], [2.325, 1.642, 6.154], [1.994, 7.673, 15.152], [7.65, 1.052, 6.164], [3.603, 9.069, 13.918], [9.894, 7.629, 8.669], [5.702, 9.268, 12.49], [5.708, 5.776, 7.122], [1.197, 8.036, 6.394], [9.955, 6.322, 12.382], [0.794, 8.129, 7.991], [0.125, 5.529, 6.839], [5.941, 8.35, 10.039], [8.999, 10.402, 8.419], [2.305, 1.253, 7.758], [4.525, 4.427, 12.544], [0.942, 1.291, 5.412], [7.701, 0.554, 7.716], [5.988, 5.991, 8.71], [3.509, 1.893, 8.664], [7.439, 10.352, 11.075], [7.762, 7.698, 11.739], [3.542, 5.533, 11.928], [0.524, 9.231, 5.541], [6.764, 8.894, 11.318], [5.328, 9.13, 14.027], [0.21, 3.681, 12.722], [8.339, 3.732, 8.487], [0.301, 3.58, 14.331], [3.242, 3.494, 8.674], [4.696, 9.592, 7.23], [5.389, 7.23, 6.46], [7.774, 2.646, 6.111], [4.857, 0.524, 6.529], [4.173, 8.086, 7.138], [8.003, 5.065, 10.992], [3.883, 7.493, 8.632], [3.593, 0.827, 5.545], [8.706, 3.857, 10.108], [5.667, 2.483, 14.618], [8.385, 6.206, 12.135], [1.544, 5.079, 7.499], [6.196, 0.616, 5.631], [9.626, 0.397, 12.416], [2.09, 5.105, 11.344], [10.244, 7.617, 10.217], [0.556, 6.672, 5.773], [9.556, 0.457, 9.814], [3.157, 6.536, 13.18], [10.387, 0.167, 5.898], [2.803, 8.039, 6.277], [2.924, 4.26, 7.269], [8.715, 0.852, 11.108], [10.269, 0.291, 7.509], [4.903, 2.624, 20.178], [8.33, 0.746, 20.9], [5.88, 4.425, 21.858], [3.312, 3.919, 15.037], [1.605, 6.171, 22.835], [4.816, 6.174, 20.404], [9.541, 6.411, 18.556], [1.077, 6.303, 19.296], [5.971, 5.85, 17.41], [2.431, 5.717, 15.809], [2.314, 2.806, 17.244], [8.161, 7.956, 20.698], [9.29, 0.922, 22.613], [7.709, 2.61, 19.389], [7.913, 4.065, 17.109], [5.878, 0.924, 21.865], [8.076, 2.672, 22.959], [2.935, 7.923, 22.796], [6.768, 6.177, 21.24], [5.645, 10.301, 15.095], [9.096, 8.345, 14.759], [1.605, 9.668, 22.838], [3.87, 7.929, 20.919], [6.768, 2.674, 21.24], [1.379, 2.748, 19.04], [8.074, 6.167, 22.955], [7.144, 5.887, 19.129], [5.25, 4.065, 17.46], [7.723, 5.952, 13.62], [0.299, 0.944, 19.489], [9.292, 4.423, 22.6], [3.997, 9.193, 16.932], [4.223, 2.588, 18.094], [2.931, 0.92, 22.786], [10.354, 2.665, 21.896], [6.032, 7.823, 14.647], [6.768, 9.674, 21.243], [8.266, 4.525, 20.902], [2.373, 6.129, 20.964], [8.074, 9.668, 22.966], [10.353, 6.17, 21.899], [10.352, 9.668, 21.908], [5.878, 7.924, 21.867], [0.565, 4.418, 23.673], [3.852, 4.446, 20.957], [3.834, 0.884, 20.961], [5.977, 9.777, 17.272], [8.832, 4.475, 18.915], [9.657, 9.725, 16.153], [3.027, 4.104, 19.171], [9.29, 7.923, 22.608], [8.123, 7.896, 18.555], [2.933, 4.424, 22.785], [2.957, 7.966, 18.993], [2.964, 1.036, 19.066], [2.387, 9.74, 20.966], [3.463, 1.241, 15.598], [5.512, 1.239, 17.212], [2.634, 9.981, 15.718], [4.835, 9.672, 20.399], [0.565, 0.923, 23.682], [8.825, 0.934, 18.929], [0.534, 8.088, 19.899], [1.556, 5.96, 17.462], [4.148, 6.522, 16.818], [1.604, 2.67, 22.833], [0.564, 7.917, 23.68], [7.184, 10.021, 19.074], [1.318, 9.659, 19.123], [0.307, 4.404, 19.65], [8.718, 1.034, 16.617], [2.353, 2.616, 21.006], [0.19, 7.325, 11.582], [0.799, 4.98, 14.951], [0.647, 10.16, 12.83], [1.189, 2.349, 14.829], [9.625, 9.441, 18.247], [8.9, 2.827, 16.423], [7.73, 7.23, 14.831], [3.625, 1.94, 12.78], [1.211, 8.35, 12.574], [9.258, 3.214, 14.796], [9.953, 2.803, 17.922], [7.572, 6.525, 16.418], [5.154, 1.317, 15.512], [3.938, 7.815, 17.748], [2.454, 2.554, 15.671], [5.898, 7.895, 18.203], [1.173, 9.874, 17.036], [7.766, 9.066, 16.742], [4.367, 3.197, 13.786], [0.751, 10.124, 14.566]]}, "structure_after_r2SCAN": {"cell_angstrom": [10.5, 10.5, 29.0], "elements": "O O Si O Si Si Si O O O O Si O O O O O O O Si O Si O Si O Si Si O O Si O Si O O O O O Si O O Si O Si Si O O Si O O O O Si Si O O O Si O Si O O O O O O O O Si O Si Si O O O O O Hf O O Hf Hf Hf O O Hf O O O O O Hf O O Hf Hf Hf Hf O O O O O Hf O Hf O O O Hf O O O O O O O Hf Hf Hf Hf Hf O Hf Hf O O O O O O Hf O O Hf O O O Hf O O Hf O O O Be O Ge O O Ge Ge O O O O O Be Be Be O O O Ge O", "tags": "10101110010010010110101010010010010000111011101000000100111001110110001011212111111121122221121212111121122121122222111111212111111121111221111111111111111111111111", "positions_angstrom": [[3.577, 1.254, 10.154], [4.858, 1.587, 7.787], [5.028, 6.944, 9.622], [4.294, 5.002, 6.865], [0.747, 3.782, 11.304], [2.556, 1.415, 11.415], [2.155, 7.735, 13.543], [9.667, 4.363, 6.27], [8.791, 8.791, 8.413], [1.405, 2.383, 10.864], [9.619, 6.216, 7.933], [8.195, 3.984, 6.89], [4.305, 6.132, 10.816], [8.882, 0.385, 5.318], [7.023, 5.058, 6.534], [10.175, 4.164, 10.177], [2.601, 3.229, 6.054], [1.803, 0.027, 11.83], [8.203, 2.421, 10.888], [2.325, 1.642, 6.154], [1.656, 7.451, 15.047], [7.65, 1.052, 6.164], [3.278, 8.941, 13.878], [9.894, 7.629, 8.669], [5.532, 9.279, 12.537], [5.708, 5.776, 7.122], [1.197, 8.036, 6.394], [9.754, 6.229, 12.395], [0.794, 8.129, 7.991], [0.125, 5.529, 6.839], [5.802, 8.256, 10.15], [8.999, 10.402, 8.419], [2.305, 1.253, 7.758], [4.379, 4.337, 12.682], [0.942, 1.291, 5.412], [7.701, 0.554, 7.716], [5.988, 5.991, 8.71], [3.509, 1.893, 8.664], [7.292, 10.314, 11.068], [7.626, 7.692, 11.844], [3.42, 5.376, 11.914], [0.524, 9.231, 5.541], [6.619, 8.87, 11.389], [4.986, 8.98, 14.0], [-0.078, 3.507, 12.652], [8.339, 3.732, 8.487], [-0.119, 3.315, 14.252], [3.242, 3.494, 8.674], [4.696, 9.592, 7.23], [5.389, 7.23, 6.46], [7.774, 2.646, 6.111], [4.857, 0.524, 6.529], [4.173, 8.086, 7.138], [7.828, 5.053, 10.946], [3.883, 7.493, 8.632], [3.593, 0.827, 5.545], [8.581, 3.851, 10.106], [5.264, 2.269, 14.717], [8.186, 6.143, 12.141], [1.544, 5.079, 7.499], [6.196, 0.616, 5.631], [9.442, 0.395, 12.412], [1.987, 4.84, 11.389], [10.17, 7.572, 10.222], [0.556, 6.672, 5.773], [9.464, 0.448, 9.842], [2.957, 6.46, 13.055], [10.387, 0.167, 5.898], [2.803, 8.039, 6.277], [2.924, 4.26, 7.269], [8.552, 0.841, 11.091], [10.269, 0.291, 7.509], [4.308, 2.293, 20.112], [7.722, 0.44, 20.836], [5.276, 4.093, 21.79], [2.875, 3.707, 15.023], [1.001, 5.839, 22.766], [4.226, 5.843, 20.332], [8.986, 6.074, 18.494], [0.505, 5.969, 19.222], [5.452, 5.525, 17.338], [1.93, 5.502, 15.752], [1.726, 2.52, 17.166], [7.568, 7.619, 20.641], [8.686, 0.59, 22.544], [7.126, 2.293, 19.324], [7.366, 3.752, 17.01], [5.274, 0.592, 21.797], [7.472, 2.34, 22.891], [2.33, 7.591, 22.728], [6.164, 5.845, 21.171], [5.254, 10.088, 15.141], [8.67, 8.096, 14.759], [1.001, 9.336, 22.77], [3.274, 7.598, 20.852], [6.164, 2.342, 21.172], [0.794, 2.43, 18.962], [7.47, 5.835, 22.887], [6.585, 5.562, 19.062], [4.695, 3.764, 17.498], [7.427, 5.779, 13.55], [-0.295, 0.641, 19.453], [8.688, 4.091, 22.532], [3.511, 8.894, 16.902], [3.637, 2.268, 18.026], [2.326, 0.589, 22.718], [9.749, 2.333, 21.828], [5.612, 7.601, 14.544], [6.164, 9.343, 21.175], [7.664, 4.193, 20.833], [1.786, 5.798, 20.905], [7.47, 9.337, 22.897], [9.748, 5.838, 21.831], [9.748, 9.336, 21.84], [5.274, 7.592, 21.798], [-0.039, 4.086, 23.604], [3.25, 4.118, 20.896], [3.233, 0.559, 20.899], [5.477, 9.479, 17.25], [8.26, 4.15, 18.848], [9.177, 9.46, 16.124], [2.421, 3.789, 19.112], [8.686, 7.591, 22.54], [7.584, 7.568, 18.491], [2.328, 4.093, 22.716], [2.42, 7.66, 18.93], [2.371, 0.722, 18.994], [1.794, 9.418, 20.906], [3.039, 1.02, 15.639], [5.031, 0.944, 17.262], [2.179, 9.751, 15.714], [4.244, 9.348, 20.328], [-0.039, 0.591, 23.613], [8.248, 0.632, 18.878], [-0.026, 7.749, 19.843], [1.012, 5.753, 17.38], [3.648, 6.235, 16.775], [1.0, 2.338, 22.764], [-0.04, 7.585, 23.612], [6.644, 9.689, 19.035], [0.723, 9.345, 19.077], [-0.282, 4.075, 19.598], [8.204, 0.749, 16.512], [1.763, 2.285, 20.945], [-0.017, 7.251, 11.608], [0.322, 4.703, 14.936], [0.434, 10.088, 12.782], [0.788, 2.077, 14.69], [9.101, 9.151, 18.206], [8.383, 2.54, 16.312], [7.292, 6.996, 14.806], [3.286, 1.885, 12.759], [0.962, 8.255, 12.523], [8.835, 2.926, 14.702], [9.388, 2.502, 17.848], [7.063, 6.243, 16.363], [4.727, 1.081, 15.57], [3.428, 7.518, 17.708], [1.993, 2.32, 15.603], [5.399, 7.572, 18.151], [0.679, 9.562, 16.99], [7.269, 8.775, 16.699], [4.038, 3.055, 13.832], [0.401, 9.898, 14.515]]}, "run_times": ["melt and quench of 2 cells with the learned potential PET-MAD, 64 runs (164 atoms): 3,076 to 6,267 s each on 4 vCPUs (AMD EPYC).", "r²SCAN relaxation, 128 runs (164 atoms): 103 to 547 s each on 16 vCPUs (AMD EPYC, Intel Xeon).", "HSE06 single point, 4 runs (164 atoms): 415 to 1,285 s each on 16 vCPUs (AMD EPYC, Intel Xeon)."]}